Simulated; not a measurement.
{"formula": "InGa3O6", "space_group": "Cm", "property": "point defect", "of": {"defect": "N on O's site", "site": ["O", "2a", 0.3065, 0, 0.4133]}, "method": {"name": "r²SCAN supercell at one k-point, searched from several starting structures in PBEsol, corrected for its size, and set against HSE06's band edges", "program": "VASP 6.6.1, with our DFT code for the band edges and the permittivity, and pydefect 0.10.1 for the correction", "known_error": "Twenty-four acceptors' levels were 0.26 eV from measured ones on average, and mostly too deep; formation energies were 0.5 eV off for Schottky and Frenkel pairs, nearly all in halides, and a like calculation of neutral oxygen vacancies was 0.8 eV off."}, "notes": ["Charges from +1 to −1 were calculated, in a supercell of 90 atoms whose images lie 9.5 Å apart. There, at one mean-value k-point, away from Γ, VASP relaxed ten defect structures with PBEsol, and then, with r²SCAN, the best at each charge that the defect held. A relaxation stops, often at its first step in the second functional, once it is predicted to gain under 4 meV more in the first or 8 meV in the second, and that gain is counted. One that runs out of steps may have up to 50 meV left. The size correction (after Kumagai and Oba) uses a static permittivity of 10.1 to 19.0 by axis. Of three sites it is on the one that is lowest at a charge of −1, by 0.47 and 0.76 eV in PBEsol. Its other charges were started only there, and on another site its levels may differ. Of the six sites that O has, only three were calculated.", "The remaining notes are on the crystal's structure and ground state.", "The gap of an oxide of Zn, Cd, In or tetravalent Sn in r²SCAN is often half the real one."], "caution": "Some of these results are doubtful; see the notes after them.", "values": {"host_band_gap_eV": 3.35, "stable_charges": [0, -1], "transition_levels": [{"charges": "0/-1", "above_valence_band_eV": 1.2, "below_conduction_band_eV": 2.15}], "formation_energy_with_fermi_level_at_valence_band_top_eV": {"0": 2.7, "-1": 3.9}, "formation_energy_with_fermi_level_in_mid_gap_eV": 2.23, "growth_for_these_energies": {"favours_the_defect": "most", "chemical_potentials_from_elements_at_0_K_eV": {"N": -1.03, "O": -3.09}, "in_equilibrium_with": ["the phases into which the crystal would decompose, in its place", "elemental In", "N₂ gas at 1000 K and 1 bar", "solid Ga₂O₃ from the Materials Project", "solid InGaO₃ from the Materials Project"]}, "unpaired_electrons": {"0": 1, "-1": 0}, "capture_of_a_carrier": {"charge_before": 0, "captures": "electron", "zero_phonon_line_eV": 2.15, "relaxation_energy_eV": 0.99, "mean_phonon_energy_meV": 54, "huang_rhys_factor": 18.2, "classical_barrier_to_nonradiative_capture_eV": 0.34, "emission_peak_if_radiative_eV": 1.16, "emission_width_at_300_K_eV": 0.62}}, "structure": {"cell": {"a": 11.506, "b": 3.174, "c": 6.763, "beta": 109.02}, "sites": [["In", "2a", 0, 0, 0], ["Ga", "2a", 0.2506, 0, 0.656], ["Ga", "2a", 0.4943, 0, 0.5226], ["Ga", "2a", 0.7876, 0, 0.2452], ["O", "2a", 0.3602, 0, 0.9164], ["O", "2a", 0.3065, 0, 0.4133], ["O", "2a", 0.6669, 0, 0.5822], ["O", "2a", 0.6329, 0, 0.074], ["O", "2a", 0.9572, 0, 0.291], ["O", "2a", 0.9924, 0, 0.6826]], "relaxed_in": "r²SCAN", "starting_structure": "a calculated one from the Alexandria database"}, "ground_state": {"method": "r²SCAN", "program": "our DFT code", "energy_above_hull_meV_per_atom": 96, "magnetic_order": "none"}, "notes_on_the_results": {"notes": ["The perfect crystal gains by a distortion that a defect or a carrier set off in another calculation, so it is probably unstable at 0 K, and these numbers are for the undistorted form.", "Aligned by the mean electrostatic potential, HSE06's valence-band top lies 0.72 eV below r²SCAN's, and its conduction-band bottom 0.29 eV above r²SCAN's, whose gap is 2.33 eV with the supercell's settings. Unless it is said below, a deep level stays put while those edges move, so its depth changes by that edge's shift.", "At a charge of −1, it has 4 Ga at 1.87 to 1.94 Å, where O had 4 Ga at 1.92 to 2.04 Å. At a charge of 0, with one unpaired electron and 51% of the atoms' spin on one N, it has 4 Ga at 1.91 to 2.14 Å, where O had 4 Ga at 1.92 to 2.04 Å.", "These energies put the crystal 96 meV per atom above its competing phases of other formulas, so it is taken as level with them, which narrows the chemical potentials' range or fixes them.", "At a charge of 0 the defect can capture an electron from the conduction-band bottom, which frees 2.15 eV. The atoms then move, by 2.3 amu^½ Å in mass-weighted distance, and give 0.99 eV to phonons, so the emission peaks at 1.16 eV. Of that relaxation, 0.34 eV is the correction for the cell's size, mostly for the ions' polarisation beyond it. The motion and its forces are only those within the cell. By the forces that set off that motion, the phonons' mean energy is 54 meV, and so the Huang–Rhys factor is 18. That makes the band 0.55 eV wide at half its height in the cold, and 0.62 eV at 300 K. The two states' parabolas cross 0.34 eV up, which is the classical barrier to capture without light. Any error in HSE06's gap passes into these energies. Stiff modes rule the phonons' mean energy, so the Huang–Rhys factor is a lower bound. In our tests in GaN, this method's emission peaks were 0.15 to 0.9 eV too low.", "With the Fermi level at the valence-band top, the formation energy is 3.76 eV at a charge of +1. By these runs that charge is never stable, and in a larger cell the defect may not keep it.", "N₂ and O₂ are taken as no richer than at 1000 K and 1 bar, and all else is at 0 K. No growth is in equilibrium with so unstable a crystal. Its own atoms' chemical potentials are on average 0.10 eV higher than those that are used, and one element's may be many times that, which would shift the formation energies, but not the levels.", "Only the nearest neighbours are listed, so longer bonds may be left out. HSE06 often makes so wide a gap too narrow, by a few tenths of an eV or, in the widest, by over 2 eV, so levels may lie further from one edge or both than is given, and one just inside the true gap may be missed. The edges' error also passes into the formation energies of charged states, and of those with a shallow or localised carrier.", "The remaining notes are on the crystal's structure and ground state.", "The crystal's relaxation moved far from the starting structure."]}, "run_times": {"this_property": ["Our DFT code, r²SCAN single point (10 atoms, 96 k-points): 8 s on 4 vCPUs (AMD EPYC).", "Our DFT code, HSE06 single point with band energies (10 atoms, 96 k-points, bands at 3 k-points): 15 min on 16 vCPUs (AMD EPYC).", "Our DFT code, r²SCAN single point with band energies (10 atoms, 225 k-points, bands at 4 k-points): 11 s on 4 vCPUs (AMD EPYC).", "Our DFT code, r²SCAN DFPT Γ-point phonons, permittivity and Born charges with their ground state (10 atoms, 135 k-points, further k-points of its own for the field's response): 41 s on 16 vCPUs (AMD EPYC).", "pydefect, finite-size charge corrections, 12 runs: 2 to 4 s each on 4 vCPUs, summing to 34 s.", "Its runs, timed or not, include those on the perfect crystal, and any on an element, but not those behind its hull of competing phases."]}}